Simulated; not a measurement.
{"formula": "C6H18N8O6S2", "space_group": "P-1", "property": "effective masses", "method": {"name": "r²SCAN+rVV10 without spin–orbit coupling or phonons, as the bare bands' conductivity masses, averaged over each edge's carriers at 300 K", "program": "The DFT code and BoltzTraP2 26.3.1"}, "notes": ["A carrier's mass is the harmonic mean over directions.", "The distance to the next band is the least at one k-point, among the states within 0.1 eV of the edge.", "A density-of-states mass gives the effective density of states at 300 K, and can lie under the conductivity mass where a band isn't parabolic.", "Values are capped at 50 mₑ. A heavier mass is only rough, and the interpolation's noise can make it far too light.", "Coordinates of k are in the reciprocal axes of the conventional cell.", "The remaining notes are on the crystal's structure and ground state.", "In a crystal of molecules, the gap in r²SCAN+rVV10 was typically 35 to 45% narrower than by G₀W₀ in our tests."], "caution": "Some of these results are doubtful; see the notes after them.", "values": {"electron_mass_mₑ": 2.4, "electron_masses_by_direction_mₑ": {"at 16° from the normal to the ac plane": 1.5, "at 14° from c": 2.4, "at 9° from a": 4.9}, "electron_density_of_states_mass_mₑ": 2.4, "effective_density_of_conduction_states_at_300_K_per_cm3": 9.4e+19, "conduction_bottom_at": "zone-boundary point k = (0.5, 0, 0)", "distance_to_the_next_conduction_band_eV": 0.46, "hole_mass_mₑ": 20, "hole_masses_by_direction_mₑ": {"at 7° from c": 9.8, "at 7° from the normal to the bc plane": 30, "at 3° from the normal to the ac plane": "over 50"}, "hole_density_of_states_mass_mₑ": 16, "effective_density_of_valence_states_at_300_K_per_cm3": 1.6e+21, "valence_top_at": "zone-boundary point k = (0.5, 0, 0)", "distance_to_the_next_valence_band_eV": 0.0}, "structure": {"cell": {"a": 6.879, "b": 7.111, "c": 7.816, "alpha": 112.18, "beta": 90.66, "gamma": 91.78}, "sites": [["C", "2i", 0.0625, 0.4475, 0.0519], ["C", "2i", 0.2081, 0.0979, 0.4413], ["C", "2i", 0.2826, 0.9162, 0.6508], ["H", "2i", 0.1036, 0.3794, 0.5843], ["H", "2i", 0.1155, 0.3095, 0.3436], ["H", "2i", 0.1981, 0.2016, 0.7251], ["H", "2i", 0.2391, 0.0741, 0.9234], ["H", "2i", 0.3243, 0.8258, 0.8614], ["H", "2i", 0.3473, 0.7286, 0.3917], ["H", "2i", 0.3868, 0.6383, 0.5733], ["H", "2i", 0.363, 0.5074, 0.8597], ["H", "2i", 0.426, 0.3991, 0.123], ["O", "2i", 0.0036, 0.4455, 0.2008], ["O", "2i", 0.2178, 0.3695, 0.9739], ["O", "2i", 0.4525, 0.5759, 0.8037], ["N", "2i", 0.1458, 0.2791, 0.4587], ["N", "2i", 0.2287, 0.0774, 0.6091], ["N", "2i", 0.271, 0.9383, 0.8256], ["N", "2i", 0.3413, 0.7449, 0.5266], ["S", "2i", 0.2544, 0.9176, 0.2351]], "relaxed_in": "r²SCAN+rVV10", "starting_structure": "a measured one from the Crystallography Open Database"}, "ground_state": {"method": "r²SCAN+rVV10", "program": "dft", "energy_above_hull_meV_per_atom": 60, "magnetic_order": "none"}, "notes_on_the_results": {"notes": ["Holes, whose edge lies at the zone-boundary point k = (0.5, 0, 0): 9.81 mₑ at 7° from c, 30.4 at 7° from the normal to the bc plane and 79 at 3° from the normal to the ac plane, with a harmonic mean of 20.3. Their density-of-states mass, with all bands and valleys, is 16.0 mₑ. At the edge's own wavevector, the next band lies 0.08 eV lower. Among the states within 0.1 eV of the edge, that vertical distance falls to zero."], "on_the_method": {"known_error": "We have no test on crystals of molecules or on bands as narrow as its holes', whose masses depend strongly on the functional, and whose real carriers often hop as small polarons."}}, "run_times": {"this_property": ["r²SCAN+rVV10 single point with band energies, 5 runs (40 atoms, 32 k-points): from 13 s (bands at 280 k-points) to 26 s (bands at 320 k-points) on 16 vCPUs, summing to 87 s.", "BoltzTraP2, band interpolation and Boltzmann transport (40 atoms, 7 bands, 425 irreducible k-points): 5 s on 4 vCPUs (AMD EPYC).", "Together these used 24 vCPU-minutes."]}}